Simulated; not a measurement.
{"formula": "Ba2ScRuO6", "space_group": "Fm-3m", "property": "orbital make-up of the electronic states", "method": {"name": "r²SCAN, with Löwdin's projections of the states", "program": "our DFT code", "known_error": "In our tests on 61 crystals, our DFT code and VASP agreed within 0.05 eV on a centre and 1 point on a share nine times in ten, but another choice of orbitals often changes a share by 10 to 60% of itself, and typically moves a centre by 0.1 eV, or by 0.3 for an early metal's d and 0.7 for a metal's p."}, "notes": ["Our DFT code projects the states on free atoms' orbitals, made orthogonal by Löwdin's method, and our own script averages over energy, so counts and shares are approximate.", "A shell's centre is the mean energy of the middle 80% of its filled states, over all its element's atoms, and its marks are the means around their 10% and 90% points. Its count includes its share of the bonds, so a formally empty shell has one too.", "What a shell has below the lowest energy that is counted, as in the 2s bands of N, O and F, is left out, so its count can be short.", "Energies are from the valence-band top, and states are counted down to −12 eV, or −17 for Ba 5p. A shell may have gaps between its marks, so its centre is a mean and needn't be a level. Weight in a distant band can pull a mark far out, and the centre too.", "The shares of the highest filled and the lowest empty state are means over any states that are degenerate with them. Those within 0.3 eV can differ, since a flatter band nearby can outweigh that state.", "The rest of the states lies in shells that aren't named, such as most elements' outer s, or in no orbital, as between the atoms. Most metals' empty p shells aren't projected on, so their neighbours' counts and shares take in part of that weight.", "The empty d shell of Ba is projected on for the shares, and not for the counts.", "The d shells of Ba and Sc are wide enough to take in part of the neighbours' states, so their weight in the filled states can be too high.", "These states are calculated without spin–orbit coupling, which would split Ba 5p.", "The remaining notes are on the crystal's structure and ground state.", "r²SCAN can choose the wrong magnetic order, or give one to a crystal that really has none."], "caution": "The crystal's structure or ground state is in some doubt; see the notes after the results.", "values": {"filled_shells": {"Ba 5p": {"electrons_per_atom": 5.9, "centre_eV": -10.94, "lower_mark_eV": -11.3, "upper_mark_eV": -9.5}, "Sc 3d": {"electrons_per_atom": 1.3, "centre_eV": -3.24, "lower_mark_eV": -6.3, "upper_mark_eV": -1.4}, "Ru 4d": {"electrons_per_atom": 5.6, "centre_eV": -4.27, "lower_mark_eV": -5.8, "upper_mark_eV": -0.4}, "O 2p": {"electrons_per_atom": 5.1, "centre_eV": -2.67, "lower_mark_eV": -5.2, "upper_mark_eV": -1.0}}, "shares_within_0.3_eV_of_the_valence_band_top_percent": {"O 2p": 57, "Ru 4d": 36, "Ba 5d": 3, "Sc 3d": 1, "the rest": 3}, "shares_within_0.3_eV_of_the_conduction_band_bottom_percent": {"Ru 4d": 61, "O 2p": 21, "Sc 3d": 12, "Ba 5d": 4, "the rest": 2}, "shares_of_the_highest_filled_state_percent": {"O 2p": 58, "Ru 4d": 37, "Ba 5d": 3, "the rest": 2}, "shares_of_the_lowest_empty_state_percent": {"Ru 4d": 64, "O 2p": 15, "Sc 3d": 15, "Ba 5d": 4, "the rest": 2}}, "structure": {"cell": {"a": 8.138}, "sites": [["Ba", "8c", 0.25, 0.25, 0.25], ["Sc", "4a", 0, 0, 0], ["Ru", "4b", 0.5, 0.5, 0.5], ["O", "24e", 0.2587, 0, 0]], "relaxed_in": "r²SCAN", "starting_structure": "a calculated one from the Alexandria database"}, "ground_state": {"method": "r²SCAN", "program": "our DFT code", "energy_above_hull_meV_per_atom": 0, "magnetic_order": "antiferromagnetic"}, "notes_on_the_results": {"notes": ["The highest energy at which Ba 5p holds most of the states is −10.61 eV, and the next band begins 4.45 eV above that.", "The remaining notes are on the crystal's structure and ground state.", "Without a U, the gap in r²SCAN of a compound with moments on an open d shell can be several times too narrow.", "The ground state leaves out spin–orbit coupling, which is strong on Ru, and can change or remove the moments, and with them the order and any gap."]}, "run_times": {"this_property": ["Our DFT code, r²SCAN single point with density of states, 2 runs (20 atoms, 100 k-points, 700-point k-mesh for the density of states, spin-polarised): 40 to 43 s each on 16 vCPUs (AMD EPYC).", "Of these, the runs added for the analysis of the shells (methods run: r²SCAN) used 11 vCPU-minutes.", "Of these, the runs added for the analysis of the band edges (methods run: r²SCAN) used 11 vCPU-minutes.", "A calculation may also rest on runs that weren't added for it."]}}